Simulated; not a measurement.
{"formula": "Sc3Ru4Sn", "space_group": "R-3m", "property": "orbital make-up of the electronic states", "method": {"name": "r²SCAN, with Löwdin's projections of the states", "program": "our DFT code", "known_error": "In our tests on 61 crystals, our DFT code and VASP agreed within 0.05 eV on a centre and 1 point on a share nine times in ten, but another choice of orbitals often changes a share by 10 to 60% of itself, and typically moves a centre by 0.1 eV, or by 0.3 for an early metal's d and 0.7 for a metal's p."}, "notes": ["Our DFT code projects the states on free atoms' orbitals, made orthogonal by Löwdin's method, and our own script averages over energy, so counts and shares are approximate.", "A shell's centre is the mean energy of the middle 80% of its filled states, over all its element's atoms, and its marks are the means around their 10% and 90% points. Its count includes its share of the bonds, so a formally empty shell has one too.", "Energies are from the Fermi level, and states are counted down to −12 eV, or −17 for Sc 3d, Sn 5s and Sn 5p. A shell may have gaps between its marks, so its centre is a mean and needn't be a level. Weight in a distant band can pull a mark far out, and the centre too.", "Densities of states are of both spins, and are converged to about 5%, except beside narrow peaks and in dips. Those at the Fermi level are averaged over about 0.1 eV, so beside a steep edge they take in its tail.", "The rest of the states lies in shells that aren't named, such as most elements' outer s, or in no orbital, as between the atoms. Most metals' empty p shells aren't projected on, so their neighbours' counts and shares take in part of that weight.", "The d shell of Sc is wide enough to take in part of the neighbours' states, so its weight in the filled states and at the Fermi level can be too high.", "These states are calculated without spin–orbit coupling, which would split Sn 5p."], "structure": {"cell": {"a": 4.519, "c": 22.086}, "sites": [["Sc", "3a", 0, 0, 0], ["Sc", "6c", 0, 0, 0.2486], ["Ru", "6c", 0, 0, 0.1255], ["Ru", "6c", 0, 0, 0.3762], ["Sn", "3b", 0, 0, 0.5]], "relaxed_in": "r²SCAN", "starting_structure": "a calculated one from the Alexandria database"}, "values": {"filled_shells": {"Sc 3d": {"electrons_per_atom": 1.8, "centre_eV": -1.88, "lower_mark_eV": -3.7, "upper_mark_eV": -0.5}, "Ru 4d": {"electrons_per_atom": 7.6, "centre_eV": -1.73, "lower_mark_eV": -3.3, "upper_mark_eV": -0.5}, "Sn 5s": {"electrons_per_atom": 1.2, "centre_eV": -8.32, "lower_mark_eV": -9.0, "upper_mark_eV": -4.1}, "Sn 5p": {"electrons_per_atom": 2.7, "centre_eV": -3.68, "lower_mark_eV": -4.9, "upper_mark_eV": -1.2}}, "states_at_the_fermi_level_per_eV_per_atom": 0.64, "mean_states_per_eV_per_atom_in_ranges_from_the_fermi_level": {"−1.5 to 0 eV": 1.47, "−0.3 to 0 eV": 0.8, "0 to 0.3 eV": 0.54, "0 to 1.5 eV": 0.27}, "shares_at_the_fermi_level_percent": {"Ru 4d": 64, "Sc 3d": 15, "Sn 5p": 5, "Sn 5s": 1, "the rest": 14}, "states_at_the_fermi_level_per_eV_per_atom_of_its_element": {"Sc 3d": 0.26, "Ru 4d": 0.82, "Sn 5s": 0.041, "Sn 5p": 0.27}}, "ground_state": {"method": "r²SCAN", "program": "our DFT code", "energy_above_hull_meV_per_atom": 9, "magnetic_order": "none"}, "notes_on_the_results": {"notes": ["Within 1.5 eV of the Fermi level the density of states, per eV and atom and averaged over about 0.1 eV, is highest (1.95) at −1.00 eV. It stays above half of that from −2.83 to −0.28 eV, which reaches beyond those 1.5 eV. Unaveraged, it is under 0.002, as in a gap or a very light band, from about +0.88 to +1.23 eV."]}, "run_times": {"this_property": ["Our DFT code, r²SCAN single point with density of states (8 atoms, 9×9×9 k-mesh, 17×17×17 k-mesh for the density of states): 25 s on 16 vCPUs (AMD EPYC)."]}}